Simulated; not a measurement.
{"formula": "RhPtGa2", "space_group": "P4/mmm", "property": "relaxed structure and formation energy", "method": {"name": "r²SCAN", "program": "our DFT code", "known_error": "On alloys and other crystals with few anions or none in our tests, it missed measured formation enthalpies by 0.05 eV per atom and volumes by 1.5% on average. Its competing phases and elements may have used any of our builds. Put on one zero, their energies agreed within 0.13 meV per atom in nine of ten, but about one magnetic run in fifty ended in another state."}, "notes": ["A learned potential took the relaxation's first steps, and DFT finished it. No distortion of lower symmetry was looked for, except any that an order of spins or orbitals brings, so the crystal may be unstable against one.", "The values with spin–orbit coupling rest on a further run, with no atom moved. All the others leave it out. In our tests on six compounds, our DFT code and VASP differed by 0.01 eV per atom on average in the coupling's effect on the formation energy.", "The hull is built from a list of measured and predicted phases of these elements, in the same method. Most of those were relaxed by a learned potential and then loosely by DFT, which in a few left the potential's cell as it was.", "In our tests the cohesive energies of 22 transition metals missed by 0.4 eV per atom on average, and a compound carries its elements' errors in proportion.", "The states at the Fermi level are averaged over about 0.1 eV.", "The formation energy is relative to fcc Rh, fcc Pt and α-Ga.", "Our list of phases has no other structure of this formula, so none was compared."], "structure": {"cell": {"a": 4.049, "c": 3.459}, "sites": [["Rh", "1a", 0, 0, 0], ["Pt", "1c", 0.5, 0.5, 0], ["Ga", "2e", 0, 0.5, 0.5]], "relaxed_in": "r²SCAN", "before_relaxation": {"source": "a calculated one from the Alexandria database", "space_group": "P4/mmm", "cell": {"a": 4.121, "c": 3.452}, "sites": [["Rh", "1a", 0, 0, 0], ["Pt", "1c", 0.5, 0.5, 0], ["Ga", "2e", 0, 0.5, 0.5]]}}, "values": {"formation_energy_eV_per_atom": -0.626, "energy_above_hull_meV_per_atom": 91, "cohesive_energy_eV_per_atom": 4.83, "band_gap_eV": 0.0, "states_at_fermi_level_per_eV_per_atom": 0.3, "unenhanced_sommerfeld_coefficient_mJ_per_K2_per_mol_of_atoms": 0.71, "density_g_per_cm3": 12.81, "volume_Å3_per_atom": 14.18, "magnetic_order": "none", "formation_energy_with_spin_orbit_eV_per_atom": -0.609, "band_gap_with_spin_orbit_eV": 0.0, "states_at_fermi_level_with_spin_orbit_per_eV_per_atom": 0.3, "dimensions_of_bonding": 3, "is_polar": false, "nearest_neighbours_Å": {"Pt–Ga": 2.66, "Rh–Ga": 2.66}, "neighbours": {"Rh": "8 Ga at 2.66 Å and 4 Pt at 2.86 Å [cuboctahedron]", "Pt": "8 Ga at 2.66 Å and 4 Rh at 2.86 Å [cuboctahedron]", "Ga": "4 Rh at 2.66 Å, 4 Pt at 2.66 Å and 4 Ga at 2.86 Å [cuboctahedron]"}, "shortest_distances_of_other_pairs_Å": {"Rh–Rh": 3.46, "Pt–Pt": 3.46}, "lowest_mixture_of_other_formulas": [{"formula": "PtGa", "space_group": "P6_3/mmc", "share_of_atoms": 0.5, "formation_energy_eV_per_atom": -0.708, "structure_is_from": "Alexandria"}, {"formula": "RhGa", "space_group": "Pm-3m", "share_of_atoms": 0.5, "formation_energy_eV_per_atom": -0.727, "structure_is_from": "the Materials Project"}], "energy_above_that_mixture_meV_per_atom": 91}, "repeats": [{"of": "relaxation and ground state", "report": ["VASP relaxed RhPtGa₂ again in r²SCAN, from our DFT code's structure but with its own starting spins, with VASP's own PAW files and energies of the elements. Our DFT code's values are in brackets.", "It has space group P4/mmm, with a = 4.049 Å (4.049 Å), c = 3.462 Å (3.459 Å).", "Formation energy: −0.623 eV per atom (−0.626).", "Volume: 14.19 Å³ per atom (14.18).", "Gap: 0.00 eV (0.00)."], "run_times": {"this_calculation": ["The learned potential PET-OMat, finite-difference Hessian to precondition DFT's relaxation, 2 runs (4 atoms): 13 to 15 s each on 4 vCPUs (AMD EPYC)."]}}], "notes_on_the_results": {"notes": ["No lower state came from starting with parallel spins."]}, "run_times": {"relaxation_and_ground_state": ["The learned potential PET-MAD, first guess at the structure, which DFT may not use (4 atoms): 21 s on 4 vCPUs (AMD EPYC).", "Our DFT code, r²SCAN single point, 4 runs (4 atoms): from 5 s (504 k-points, light settings) to 7 s (504 k-points, spin-polarised, light settings) on 4 vCPUs (AMD EPYC), summing to 25 s.", "Our DFT code, r²SCAN relaxation (4 atoms, 686 k-points, 4 steps): 9 s on 4 vCPUs (AMD EPYC).", "Our DFT code, r²SCAN relaxation (4 atoms, 3,718 k-points, 5 steps): 7 s on 16 vCPUs (AMD EPYC).", "Our DFT code, r²SCAN single point with band energies (4 atoms, 768 k-points, bands at 328 k-points): 7 s on 4 vCPUs (AMD EPYC).", "Our DFT code, r²SCAN single point with density of states (4 atoms, 2,662 k-points): 10 s on 4 vCPUs (AMD EPYC).", "Our DFT code, r²SCAN+SOC single point with density of states (4 atoms, 2,662 k-points): 10 s on 16 vCPUs (AMD EPYC).", "Together these used 9.3 vCPU-minutes."]}}